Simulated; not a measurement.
{"formula": "Y2ScGa", "space_group": "P4/mmm", "property": "a calculation that gave no result", "of": {"calculation": "magnetocrystalline anisotropy", "settings": {"functional": "r2SCAN", "self-consistent": false}}, "method": {"name": "magnetocrystalline anisotropy, for the crystal as relaxed in r²SCAN", "program": "dft"}, "notes": ["The remaining notes are on the crystal's structure and ground state.", "r²SCAN can give a metal moments that are too large, or that the real one lacks, and can choose the wrong order."], "structure": {"cell": {"a": 3.551, "c": 8.355}, "sites": [["Y", "2g", 0, 0, 0.2843], ["Sc", "1c", 0.5, 0.5, 0], ["Ga", "1d", 0.5, 0.5, 0.5]], "relaxed_in": "r²SCAN", "starting_structure": "a calculated one from the Alexandria database"}, "ground_state": {"method": "r²SCAN", "program": "dft", "energy_above_hull_meV_per_atom": 122, "magnetic_order": "antiferromagnetic"}, "notes_on_the_results": {"notes": ["The anisotropy is not settled, since the spins' response to spin–orbit coupling could not be solved."]}, "run_times": {"this_calculation": ["r²SCAN single point with force-theorem magnetic anisotropy, stopped by an error (8 atoms, 363 k-points, spin-polarised): 18 s on 16 vCPUs (AMD EPYC)."]}}